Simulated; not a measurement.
{"formula": "Nd3Si2O8Cl", "space_group": "Pnma", "property": "band gap under pressure", "method": {"name": "r²SCAN, from cells of slightly less and more volume with the shape and atoms relaxed, at 0 K", "program": "our DFT code", "known_error": "In our tests of r²SCAN on nine mostly stiff crystals without moments, the gap's dE/d ln V was on average 1.0 eV from the measured one and its dE/dP 7 meV per GPa, though a soft crystal's error per GPa can be many times that; none of those tests used our PAW files with 4f in the core."}, "notes": ["With 4f held in the core, the band edges are those of the other electrons, and the real crystal may have a 4f level between them.", "The remaining notes are on the crystal's structure and ground state.", "Nd is calculated as trivalent, with its 4f electrons held in the core, so their moment and levels are left out. Its PAW file is pslibrary's, regenerated with an added f projector that was set by agreement with VASP.", "The gap in r²SCAN is usually too narrow, but the 4f levels that are left out, above all Pr's and Tb's, can really lie inside a wide gap, and make the real one narrower still."], "values": {"gap_slope_with_pressure_meV_per_GPa": 15.8, "gap_slope_with_log_volume_eV": -1.86, "least_direct_gap_slope_with_log_volume_eV": -1.27, "hydrostatic_bulk_modulus_GPa": 117}, "structure": {"cell": {"a": 7.132, "b": 18.228, "c": 6.329}, "sites": [["Nd", "4c", 0.1939, 0.25, 0.1182], ["Nd", "8d", 0.0232, 0.5912, 0.3739], ["Si", "8d", 0.0321, 0.6, 0.8785], ["O", "8d", 0.0172, 0.5313, 0.7178], ["O", "8d", 0.0448, 0.6736, 0.724], ["O", "8d", 0.152, 0.1185, 0.9726], ["O", "8d", 0.2022, 0.5954, 0.0465], ["Cl", "4c", 0.4425, 0.25, 0.7583]], "relaxed_in": "r²SCAN", "starting_structure": "a measured one from the Crystallography Open Database"}, "ground_state": {"method": "r²SCAN", "program": "our DFT code", "energy_above_hull_meV_per_atom": 0, "band_gap_eV": 4.88, "magnetic_order_without_4f_moments": "none"}, "notes_on_the_results": {"notes": ["With 2% less and more volume (steps of 0.02 in ln V), and the shape and atoms relaxed, the pressure changes by +2.43 and −2.27 GPa, which is a bulk modulus of 117 GPa. Each 1% of volume changes a by 0.24%, b by 0.40% and c by 0.36%.", "The r²SCAN gap changes by +35 meV when squeezed and by −40 meV when stretched, so dE/d ln V is −1.86 eV and dE/dP is 15.8 meV per GPa.", "The least direct gap changes by +28 meV when squeezed and by −22 meV when stretched, so its dE/d ln V is −1.27 eV and its dE/dP is 10.8 meV per GPa."]}, "run_times": {"this_property": ["Our DFT code, r²SCAN relaxation in a fixed cell, 6 runs (56 atoms, 50 k-points): from 42 s (3 steps) to 88 s (5 steps) on 16 vCPUs, summing to 6.5 min.", "Our DFT code, r²SCAN single point with band energies, 3 runs (56 atoms, 12 k-points): from 18 s (bands at 32 k-points) to 38 s (bands at 25 k-points) on 16 vCPUs (Intel Xeon), summing to 79 s.", "Together these used 2.1 vCPU-hours."]}}